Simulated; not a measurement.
{"subject": "A step of wet etching: the Ge–Si bond of GeH₂(OH)–SiH₃, attacked in water by HF, with 3 further water molecules", "context": "The cluster is a free molecule that stands for one site of SiGe, with no lattice to hold it. The etchant is met in dilute HF. Clusters and etchants are crossed systematically, so this needn't be a workable etch, and one step's rate isn't a film's etch rate.", "cluster_smiles": "[OH][GeH2:1][SiH3:2]", "etchant_smiles": "[FH:3]", "numbered_atoms": "1 is the centre, 2 leaves it, and 3 or an atom like it attacks. Protons on N, O, S and halogens are free to move, so the names are of the starting forms.", "total_charge": 0, "method": {"search": "A learned potential (OrbMol-v2), with a correction for the solvent that we fitted to DFT, searched at random for the complexes, intermediates and saddles, with protons passing directly or by way of the other molecules. It kept only paths on which the named etchant breaks the named bond, though a water may bind the centre too, and which leave the cluster's other bonds whole. So an attack by another of the molecules, on another bond or on a capping group may be faster. Most of that search ran on a quicker network that we taught to copy the potential, which then refined the lowest. All structures are closed shells, so no path by way of radicals, or of the solid's own electrons and holes, was searched.", "structures_and_vibrations": "B3LYP-D4 in PySCF, in a C-PCM continuum of water with SMD's radii (but at least 2 Å for metals), then converged the lowest candidates, followed each saddle downhill to both its ends by relaxations in short steps, and gave the vibrations, by differences of its forces. Its basis is def2-SVP on H to F, and def2-TZVP on heavier atoms without the main groups' f functions, with diffuse functions on N, chalcogens and halogens. Every structure, vibration and energy here is from DFT or beyond. ", "energies": "Final energies are single points by PySCF, in the def2-TZVPD basis with density fitting, in SMD's continuum of water at 25 °C, with SMD18's radii for Br and I and at least 2 Å for each metal. Elements past Kr have def2's scalar-relativistic core potentials, and there is no other relativity, no spin–orbit coupling and no counterpoise correction. The second continuum is C-PCM, with 1.2 times the van der Waals radii (1.32 Å for H, and at least 2.4 Å for metals) and no surface tensions. The values in a vacuum are on the same structures. There most ions with two or more negative charges don't bind their last electrons, which only the basis holds in. CCSD(T) is a composite estimate of its basis limit in a vacuum, with ωB97M-V's solvation energy added: Hartree–Fock in quadruple zeta, MP2's correlation extrapolated from triple and quadruple zeta (both by PySCF), and Psi4's DLPNO-CCSD(T) less its local MP2 in triple zeta, with its normal cut-offs, but for a tight one on pairs and looser ones on triples. The bases are jun-cc-pV(n+d)Z for H, B to F and Al to Cl, cc-pwCVnZ for the d block, and aug-cc-pwCVnZ less its highest diffuse shell for the heavier p block, with core potentials from Cu on. The d block's outer cores and the heavier p block's d shells are correlated, and other cores are frozen. On 14 small reactions of ours, the local approximation was 0.014 eV (0.6% of their mean size) from canonical CCSD(T) on average, and at most 0.04 eV (3%), and bound every complex a little too weakly.", "charges_and_bond_orders": "Charges, Wiberg's bond orders (both in intrinsic atomic orbitals) and frontier levels are ωB97M-V's in SMD. Atoms are numbered by their lines in that point's own structure, and angles are in degrees.", "free_energies": "A free energy adds to each method's energy the zero-point and thermal terms of a rigid rotor and harmonic oscillator, with Grimme's free-rotor entropy for soft modes, at 1 mol/L. Each state is the lowest arrangement that was found for it, with no symmetry number or entropy of conformers, so values are for one bond. Changes of conformer and of hydrogen bonds, the moves of protons away from an intermediate's centre or within the reactants' and products' complexes, and a metal's uptake of water are all taken to be fast.", "barriers_and_rates": "The barrier is the largest rise in free energy along the path, from the separate reactants, their complex, or any intermediate that is reached before that rise's top. B3LYP-D4, with estimated thermal terms, judges which minima off the path are so reached. But where such a minimum seemed deep enough to raise the barrier, and its way in lay within about 30 kJ/mol of that top, ωB97M-V at 25 °C settles it for all methods. Every method's barrier is along the path that is lowest by ωB97M-V, which needn't be its own lowest. Rates are Eyring's, with no tunnelling or recrossing. The continuum is that of pure water at 25 °C at every temperature, which is a rough stand-in for a hot or concentrated bath, and its own entropy is counted in the energy. Bringing molecules together costs a gas's entropy here, so a barrier from the separate reactants probably grows too fast with temperature, by roughly 15 kJ/mol in 100 K, and these rates give no reliable activation energy."}, "known_errors": "These calculations missed their check against measurements, in every method. On 31 measured rates of molecules in water, ωB97M-V's barriers are 13 kJ/mol (17%) off on average, which is over a hundredfold in rate. It orders 49 of 53 clearly different pairs of molecules' rates rightly, but its differences are about as far off as the measured ones are large. Against 19 etch rates of Si, Ge and their compounds, each taken as one site's barrier, it's 27 kJ/mol (30%) off, and orders only 16 of 21 clear pairs rightly, so it doesn't predict selectivities. Its 22 activation energies are 30 kJ/mol (51%) too low on average. No molecule tested an oxidation, fluoride's attack on Si, or any bond of Si or Ge but Si–O, and nothing tested HfO₂, ZrO₂, a low-k film or any III–V compound but AlN. For bonds of Ge, ωB97M-V rightly makes SiGe slower than Si in TMAH, but with a barrier 40 kJ/mol (46%) too high. That of Ge in H₂O₂ is 57 (83%) too high, which wrongly makes it slower than Si there, though it really etches far faster. In our own tests, three new searches in place of the one, with an earlier and less thorough way of following them up, moved 102 barriers by 4 kJ/mol (6%) on average, 13 of them by over 10, and by at most 26. Converging and vibrating the structures again in a triple-zeta basis on every atom moved 21 smaller cases' barriers by 1.2 kJ/mol (1.4%) on average, and by at most 4. The forces leave out the grid's response. Adding it, on a finer grid, moved 34 structures' free energies by 0.3 kJ/mol on average (0.4% of a typical barrier), and by at most 3.", "separate_reactants": {"about": "The zero of every level is the cluster alone at 1 mol/L, and the etchant together with its waters at 1 mol/L, each in the continuum.", "cluster": {"centre": "Ge2", "centre's_charge": 0.67, "centre's_neighbours": [{"atoms": "Ge2–Si3", "group": "SiH₃, which leaves", "length_ang": 2.39, "bond_order": 0.98, "charge": 0.43}, {"atoms": "Ge2–O1", "group": "OH", "length_ang": 1.836, "bond_order": 0.74, "charge": -0.9, "hydrogen_bonds_accepted": 0, "angle_from_the_leaving_atom": 104}, {"atoms": "Ge2–H5", "group": "H", "length_ang": 1.544, "bond_order": 0.93, "charge": -0.11, "angle_from_the_leaving_atom": 114}, {"atoms": "Ge2–H6", "group": "H", "length_ang": 1.544, "bond_order": 0.93, "charge": -0.11, "angle_from_the_leaving_atom": 114}], "highest_filled_eV": -10.157, "lowest_empty_eV": 1.017}, "etchant_with_its_waters": {"molecules": "HF + 3 H₂O", "highest_filled_eV": -11.694}}, "mechanism": "direct: no adduct of the new group was found to lie on the path", "lowest_path_found": [{"point": "the reactants' complex", "molecules": "GeSiH₆O + HF + 3 H₂O", "free_energy_at_25_C_kJ_per_mol": {"ωB97M-V": 17.5, "PBE0-D3(BJ)": 12.0, "r²SCAN-D4": 12.7, "LC-ωPBE-D3(BJ)": 15.9, "CCSD(T)": 20.5, "ωB97M-V in C-PCM": 18.2}, "energy_without_thermal_terms_by_ωB97M-V_kJ_per_mol": -31.8, "centre": "Ge2", "centre's_charge": 0.66, "centre's_neighbours": [{"atoms": "Ge2–Si3", "group": "SiH₃, which leaves", "length_ang": 2.396, "bond_order": 0.97, "charge": 0.42}, {"atoms": "Ge2–O1", "group": "OH", "length_ang": 1.858, "bond_order": 0.68, "charge": -0.79, "hydrogen_bonds_accepted": 1, "angle_from_the_leaving_atom": 108}, {"atoms": "Ge2–H9", "group": "H", "length_ang": 1.536, "bond_order": 0.96, "charge": -0.08, "angle_from_the_leaving_atom": 115}, {"atoms": "Ge2–H10", "group": "H", "length_ang": 1.539, "bond_order": 0.95, "charge": -0.09, "angle_from_the_leaving_atom": 114}]}, {"point": "saddle 1", "what": "Between the two ends of its descents, Ge2–F4 forms, Ge2–Si3 breaks, H16 moves from O5 to Si3, H17 moves from O6 to O5, H18 moves from O7 to O6 and H20 moves from F4 to O7.", "unstable_mode_per_cm": "670i", "that_mode_mostly_changes": ["O6–H17", "O5–H17"], "free_energy_at_25_C_kJ_per_mol": {"ωB97M-V": 150.3, "PBE0-D3(BJ)": 146.4, "r²SCAN-D4": 141.4, "LC-ωPBE-D3(BJ)": 158.4, "CCSD(T)": 168.3, "ωB97M-V in C-PCM": 159.6}, "energy_without_thermal_terms_by_ωB97M-V_kJ_per_mol": 118.8, "centre": "Ge2", "centre's_charge": 1.23, "centre's_neighbours": [{"atoms": "Ge2–Si3", "group": "SiH₃, which leaves", "length_ang": 3.605, "bond_order": 0.06, "charge": -0.21}, {"atoms": "Ge2–O1", "group": "OH", "length_ang": 1.804, "bond_order": 0.75, "charge": -0.83, "hydrogen_bonds_accepted": 1, "angle_from_the_leaving_atom": 89}, {"atoms": "Ge2–F4", "group": "F", "length_ang": 1.801, "bond_order": 0.59, "charge": -0.6, "hydrogen_bonds_accepted": 0, "angle_from_the_leaving_atom": 163}, {"atoms": "Ge2–H9", "group": "H", "length_ang": 1.52, "bond_order": 0.92, "charge": -0.08, "angle_from_the_leaving_atom": 86}, {"atoms": "Ge2–H10", "group": "H", "length_ang": 1.523, "bond_order": 0.91, "charge": -0.08, "angle_from_the_leaving_atom": 59}], "other_changing_bonds": [{"atoms": "Si3–H16", "length_ang": 2.122, "bond_order": 0.29}, {"atoms": "O5–H16", "length_ang": 1.069, "bond_order": 0.59}, {"atoms": "O5–H17", "length_ang": 1.191, "bond_order": 0.44}, {"atoms": "O6–H17", "length_ang": 1.23, "bond_order": 0.4}]}, {"point": "the products' complex", "molecules": "GeH₃OF + SiH₄ + 3 H₂O", "free_energy_at_25_C_kJ_per_mol": {"ωB97M-V": -18.1, "PBE0-D3(BJ)": -0.3, "r²SCAN-D4": -12.2, "LC-ωPBE-D3(BJ)": -8.3, "CCSD(T)": -10.8, "ωB97M-V in C-PCM": -12.3}, "energy_without_thermal_terms_by_ωB97M-V_kJ_per_mol": -60.5, "centre": "Ge2", "centre's_charge": 1.25, "centre's_neighbours": [{"atoms": "Ge2–Si3", "group": "SiH₄, which leaves", "length_ang": 4.265, "bond_order": 0, "charge": 0.57}, {"atoms": "Ge2–O1", "group": "OH", "length_ang": 1.786, "bond_order": 0.8, "charge": -0.86, "hydrogen_bonds_accepted": 1}, {"atoms": "Ge2–F4", "group": "F", "length_ang": 1.797, "bond_order": 0.59, "charge": -0.59, "hydrogen_bonds_accepted": 0}, {"atoms": "Ge2–H9", "group": "H", "length_ang": 1.525, "bond_order": 0.92, "charge": -0.09}, {"atoms": "Ge2–H10", "group": "H", "length_ang": 1.527, "bond_order": 0.91, "charge": -0.1}], "imaginary_modes_counted_as_real_per_cm": ["9i"]}], "barrier": {"at_25_C_kJ_per_mol": {"ωB97M-V": 150.3, "PBE0-D3(BJ)": 146.4, "r²SCAN-D4": 141.4, "LC-ωPBE-D3(BJ)": 158.4, "CCSD(T)": 168.3, "ωB97M-V in C-PCM": 159.6}, "range_over_the_methods_kJ_per_mol": 26.9, "that_range_as_percent_of_ωB97M-V's_barrier": 18, "by_ωB97M-V_it_runs": "from the separate reactants to saddle 1", "its_parts_by_ωB97M-V_kJ_per_mol": {"energy_in_a_vacuum": 169.7, "the_continuum": -50.8, "zero_point_energy": -11.3, "thermal_enthalpy": 3.2, "minus_T_times_entropy": 39.5}, "the_same_rise_by_the_structures'_B3LYP-D4_kJ_per_mol": 159.6}, "rates": [{"celsius": 25, "barrier_by_ωB97M-V_kJ_per_mol": 150.3, "log10_of_the_rate_per_second_with_1_mol_per_L_of_etchant": {"ωB97M-V": -13.5, "PBE0-D3(BJ)": -12.9, "r²SCAN-D4": -12.0, "LC-ωPBE-D3(BJ)": -15.0, "CCSD(T)": -16.7, "ωB97M-V in C-PCM": -15.2}, "log10_of_the_dilute_rate_constant_from_the_separate_reactants_by_ωB97M-V_L_per_mol_s": -13.5}, {"celsius": 80, "barrier_by_ωB97M-V_kJ_per_mol": 158.7, "log10_of_the_rate_per_second_with_1_mol_per_L_of_etchant": {"ωB97M-V": -10.6, "PBE0-D3(BJ)": -10.0, "r²SCAN-D4": -9.3, "LC-ωPBE-D3(BJ)": -11.8, "CCSD(T)": -13.3, "ωB97M-V in C-PCM": -12.0}}], "another_path": {"mechanism": "associative: the centre takes a new group, and the bond breaks afterwards", "points": ["the reactants' complex", {"point": "saddle 2", "what": "Between the two ends of its descents, Ge2–F4 forms, H14 moves from O7 to O5, H15 moves from O5 to O6, H17 moves from O6 to O1 and H19 moves from F4 to O7.", "unstable_mode_per_cm": "418i", "that_mode_mostly_changes": ["O6–H15", "O5–H15"], "free_energy_at_25_C_kJ_per_mol": {"ωB97M-V": 63.0, "PBE0-D3(BJ)": 60.3, "r²SCAN-D4": 50.2, "LC-ωPBE-D3(BJ)": 61.4, "CCSD(T)": 83.4, "ωB97M-V in C-PCM": 68.9}, "energy_without_thermal_terms_by_ωB97M-V_kJ_per_mol": 10.3, "centre": "Ge2", "centre's_charge": 0.66, "centre's_neighbours": [{"atoms": "Ge2–Si3", "group": "SiH₃, which leaves", "length_ang": 2.387, "bond_order": 0.97, "charge": 0.41}, {"atoms": "Ge2–O1", "group": "OH", "length_ang": 1.97, "bond_order": 0.52, "charge": -0.88, "hydrogen_bonds_accepted": 1, "angle_from_the_leaving_atom": 99}, {"atoms": "Ge2–F4", "group": "F", "length_ang": 2.175, "bond_order": 0.25, "charge": -0.7, "hydrogen_bonds_accepted": 1, "angle_from_the_leaving_atom": 81}, {"atoms": "Ge2–H9", "group": "H", "length_ang": 1.539, "bond_order": 0.94, "charge": -0.1, "angle_from_the_leaving_atom": 118}, {"atoms": "Ge2–H10", "group": "H", "length_ang": 1.532, "bond_order": 0.94, "charge": -0.11, "angle_from_the_leaving_atom": 124}], "other_changing_bonds": [{"atoms": "O1–H17", "length_ang": 1.528, "bond_order": 0.2}, {"atoms": "O5–H14", "length_ang": 1.031, "bond_order": 0.65}, {"atoms": "O5–H15", "length_ang": 1.149, "bond_order": 0.48}, {"atoms": "O6–H15", "length_ang": 1.283, "bond_order": 0.36}, {"atoms": "O6–H17", "length_ang": 1.034, "bond_order": 0.64}, {"atoms": "O7–H14", "length_ang": 1.544, "bond_order": 0.19}]}, {"point": "intermediate 1", "what": "an adduct", "molecules": "GeSiH₇OF + 3 H₂O", "free_energy_at_25_C_kJ_per_mol": {"ωB97M-V": 8.9, "PBE0-D3(BJ)": 17.1, "r²SCAN-D4": 13.0, "LC-ωPBE-D3(BJ)": 14.3, "CCSD(T)": 18.1, "ωB97M-V in C-PCM": 6.6}, "energy_without_thermal_terms_by_ωB97M-V_kJ_per_mol": -48.7, "centre": "Ge2", "centre's_charge": 0.67, "centre's_neighbours": [{"atoms": "Ge2–Si3", "group": "SiH₃, which leaves", "length_ang": 2.391, "bond_order": 0.98, "charge": 0.42}, {"atoms": "Ge2–O1", "group": "OH₂", "length_ang": 2.417, "bond_order": 0.2, "charge": -0.75, "hydrogen_bonds_accepted": 0, "angle_from_the_leaving_atom": 88}, {"atoms": "Ge2–F4", "group": "F", "length_ang": 1.905, "bond_order": 0.45, "charge": -0.63, "hydrogen_bonds_accepted": 1, "angle_from_the_leaving_atom": 96}, {"atoms": "Ge2–H9", "group": "H", "length_ang": 1.533, "bond_order": 0.94, "charge": -0.09, "angle_from_the_leaving_atom": 119}, {"atoms": "Ge2–H10", "group": "H", "length_ang": 1.53, "bond_order": 0.94, "charge": -0.09, "angle_from_the_leaving_atom": 122}]}, {"point": "saddle 3", "what": "Between the two ends of its descents, Ge2–Si3 breaks, H8 moves from O1 to O7, H16 moves from O5 to Si3 and H20 moves from O7 to O5.", "unstable_mode_per_cm": "488i", "that_mode_mostly_changes": ["O5–H20", "O7–H20"], "free_energy_at_25_C_kJ_per_mol": {"ωB97M-V": 156.6, "PBE0-D3(BJ)": 150.9, "r²SCAN-D4": 146.4, "LC-ωPBE-D3(BJ)": 165.9, "CCSD(T)": 175.0, "ωB97M-V in C-PCM": 169.2}, "energy_without_thermal_terms_by_ωB97M-V_kJ_per_mol": 116.1, "centre": "Ge2", "centre's_charge": 1.22, "centre's_neighbours": [{"atoms": "Ge2–Si3", "group": "SiH₃, which leaves", "length_ang": 3.6, "bond_order": 0.08, "charge": -0.22}, {"atoms": "Ge2–O1", "group": "OH", "length_ang": 1.801, "bond_order": 0.76, "charge": -0.83, "hydrogen_bonds_accepted": 1, "angle_from_the_leaving_atom": 89}, {"atoms": "Ge2–F4", "group": "F", "length_ang": 1.803, "bond_order": 0.58, "charge": -0.61, "hydrogen_bonds_accepted": 0, "angle_from_the_leaving_atom": 164}, {"atoms": "Ge2–H9", "group": "H", "length_ang": 1.522, "bond_order": 0.92, "charge": -0.09, "angle_from_the_leaving_atom": 85}, {"atoms": "Ge2–H10", "group": "H", "length_ang": 1.524, "bond_order": 0.91, "charge": -0.09, "angle_from_the_leaving_atom": 60}], "other_changing_bonds": [{"atoms": "O1–H8", "length_ang": 1.544, "bond_order": 0.17}, {"atoms": "O5–H16", "length_ang": 1.041, "bond_order": 0.64}, {"atoms": "O5–H20", "length_ang": 1.251, "bond_order": 0.38}, {"atoms": "O7–H8", "length_ang": 1.024, "bond_order": 0.66}, {"atoms": "O7–H20", "length_ang": 1.171, "bond_order": 0.46}]}, "the products' complex"], "barrier_at_25_C_kJ_per_mol": {"ωB97M-V": 156.6, "PBE0-D3(BJ)": 150.9, "r²SCAN-D4": 146.4, "LC-ωPBE-D3(BJ)": 165.9, "CCSD(T)": 175.0, "ωB97M-V in C-PCM": 169.2}}, "net_reaction": {"about": "That bond's reaction with the neutral reagent, between separate molecules in the continuum with no explicit water, each at 1 mol/L but for water, which is pure. Against eight measured equilibria, ωB97M-V's net reactions are 28 kJ/mol (109%) too favourable for the four in which HF replaces a borate's OH, and 6 (47%) off on average for the rest. Against the NBS tables (Wagman et al., J. Phys. Chem. Ref. Data 11, Suppl. 2, 1982), ωB97M-V in SMD hydrates a lone HF 14 kJ/mol (43%) too weakly, and a water 4 kJ/mol (16%) too strongly, which by itself makes the side with HF too high.", "smiles": "F + [OH][GeH2][SiH3] >> [OH][GeH2][F] + [SiH4]", "free_energy_at_25_C_kJ_per_mol": {"ωB97M-V": -67.6, "PBE0-D3(BJ)": -51.2, "r²SCAN-D4": -65.3, "LC-ωPBE-D3(BJ)": -59.5, "CCSD(T)": -58.4, "ωB97M-V in C-PCM": -63.5}, "energy_without_thermal_terms_by_ωB97M-V_kJ_per_mol": -61.8}, "other_saddles_or_held_points": {"about": "These are the structures' own B3LYP-D4 energies, with no thermal terms, above the reactants' complex. None is on the paths above.", "list": [{"between": ["the products' complex", "an intermediate with the bond broken and a new group on the centre"], "is_a_saddle": true, "energy_kJ_per_mol": 151.2, "changing_bonds_ang": ["O–H 1.44", "O–H 1.17", "Si–H 1.91", "O–H 1.06"]}, {"between": ["the products' complex", "a side reaction's product"], "is_a_saddle": true, "energy_kJ_per_mol": 158.9, "changing_bonds_ang": ["Ge–Si 3.21", "Si–H 2.18", "O–H 1.05", "O–H 1.03", "O–H 1.52"]}, {"between": ["the reactants' complex", "an intermediate with the bond broken and a new group on the centre"], "is_a_saddle": true, "energy_kJ_per_mol": 160.7, "changing_bonds_ang": ["Ge–Si 3.67", "O–H 1.56", "O–H 1.02"]}, {"between": ["the products' complex", "an adduct"], "is_a_saddle": true, "energy_kJ_per_mol": 166.3, "changing_bonds_ang": ["Ge–Si 3.63", "Si–H 2.12", "O–H 1.07", "O–H 1.19", "O–H 1.23"]}, {"between": ["an intermediate with the bond broken and a new group on the centre", "a side reaction's product"], "is_a_saddle": true, "energy_kJ_per_mol": 172.7, "changing_bonds_ang": ["O–H 1.46", "Ge–Si 3.65", "O–H 1.05"]}]}, "starts_in_the_search": 8389, "series": ["Ge–SiH₃, with H or OH on the centre, in which what changes is the number of OH groups on the centre", "MH₂(OH)–M′H₃, in which what changes is the elements M and M′", "GeH₂(OH)–SiH₃ with each etchant"], "structures_ang": {"the separate cluster": ["O 0.934 -1.454 -1.025", "Ge 0.444 0.295 -0.756", "Si -0.856 0.219 1.249", "H 1.469 -1.551 -1.828", "H -0.347 0.748 -2.002", "H 1.740 1.126 -0.638", "H -2.026 -0.675 1.054", "H -1.332 1.587 1.578", "H -0.026 -0.295 2.367"], "the reactants' complex": ["O 1.440 -1.140 0.499", "Ge 0.744 -2.028 -0.977", "Si -1.073 -0.735 -1.852", "F 0.137 -1.084 2.484", "O -1.761 0.770 1.879", "O -0.387 2.560 0.317", "O 2.020 1.378 -0.118", "H 0.719 -1.118 1.599", "H 0.340 -3.382 -0.373", "H 1.936 -2.181 -1.939", "H -1.614 -1.420 -3.054", "H -2.140 -0.614 -0.829", "H -0.588 0.616 -2.229", "H -1.111 0.075 2.127", "H -2.416 0.310 1.332", "H -0.914 1.918 0.856", "H 1.162 1.853 0.044", "H -0.860 2.626 -0.527", "H 1.705 -0.197 0.282", "H 2.661 1.793 0.479"], "saddle 1": ["O 0.411 -0.555 -1.668", "Ge 0.997 1.118 -1.335", "Si -2.335 1.983 -0.266", "F 2.585 1.114 -2.187", "O -0.908 0.058 1.835", "O -0.141 -1.866 0.583", "O 2.173 -2.742 1.602", "H 2.434 -3.612 1.258", "H 1.368 1.195 0.137", "H 0.187 2.174 -2.075", "H -2.647 1.569 -1.694", "H -3.756 2.245 0.211", "H -1.916 3.420 -0.532", "H 0.054 -1.480 -0.316", "H -0.143 0.525 2.214", "H -1.319 0.723 1.106", "H -0.508 -0.898 1.248", "H 0.729 -2.201 0.942", "H -0.179 -0.614 -2.437", "H 2.914 -2.157 1.374"], "the products' complex": ["O -1.888 -0.358 -0.622", "Ge -1.285 -0.836 -2.233", "Si 2.449 0.095 -0.394", "F 0.048 0.323 -2.566", "O -0.838 -1.650 1.498", "O 0.114 0.702 2.523", "O -1.087 2.064 0.451", "H -0.378 2.418 -0.108", "H -2.351 -0.491 -3.267", "H -0.622 -2.211 -2.205", "H 1.462 -0.993 -0.211", "H 3.109 -0.042 -1.716", "H 3.482 -0.008 0.668", "H -1.491 -0.895 0.120", "H -0.449 -0.855 1.945", "H -0.074 -2.183 1.231", "H -0.305 1.281 1.838", "H -0.289 0.969 3.364", "H 1.788 1.416 -0.296", "H -1.396 1.255 -0.022"], "saddle 2": ["O -1.920 -1.071 1.156", "Ge -1.424 0.711 0.481", "Si 0.605 1.014 1.703", "F -0.712 2.507 -0.517", "O 1.145 -1.213 -1.643", "O -0.028 -2.430 0.099", "O 0.902 1.302 -2.107", "H -1.923 -1.118 2.125", "H -2.663 1.495 0.947", "H -1.488 0.172 -0.951", "H 0.622 2.360 2.334", "H 1.786 0.899 0.811", "H 0.745 -0.002 2.782", "H 0.998 -0.200 -1.763", "H 0.560 -1.732 -0.801", "H 0.916 -1.637 -2.487", "H -0.800 -1.932 0.574", "H 0.613 -2.671 0.787", "H 0.293 1.826 -1.502", "H 1.774 1.719 -2.027"], "intermediate 1": ["O 1.002 0.898 -2.253", "Ge 0.596 -1.149 -1.033", "Si 1.848 -0.213 0.777", "F 0.094 -2.755 -0.140", "O -1.505 0.936 1.342", "O -0.630 2.460 -0.777", "O -1.779 -1.811 1.596", "H 1.903 1.255 -2.248", "H 1.348 -1.805 -2.197", "H -0.833 -0.699 -1.342", "H 3.269 -0.618 0.623", "H 1.333 -0.752 2.060", "H 1.769 1.266 0.785", "H -1.588 -0.047 1.404", "H -0.950 1.878 -0.044", "H -1.077 1.205 2.168", "H 0.441 1.562 -1.768", "H -1.430 2.743 -1.244", "H -1.152 -2.262 0.989", "H -2.659 -2.093 1.302"], "saddle 3": ["O 0.797 -0.649 -1.441", "Ge 1.918 0.470 -0.585", "Si -0.879 1.734 1.297", "F 3.384 0.325 -1.624", "O -0.259 -1.355 2.067", "O -1.295 0.772 -2.354", "O 0.024 -2.608 0.017", "H 0.342 -1.881 -0.630", "H 2.354 -0.146 0.736", "H 1.495 1.926 -0.737", "H -2.051 2.161 2.169", "H 0.026 2.930 1.549", "H -1.456 2.205 -0.038", "H -2.103 0.249 -2.478", "H 0.750 -3.249 0.106", "H -0.400 -0.365 1.777", "H -1.076 -1.614 2.527", "H -1.466 1.306 -1.554", "H 0.015 -0.170 -1.836", "H -0.121 -2.043 1.032"]}, "run_times": ["search by a learned potential (OrbMol-v2) plus a model of solvation, 2 runs (11 to 20 atoms): 238 to 1,147 s each on 16 vCPUs (AMD EPYC).", "convergence of saddles, with the descents to their ends, by B3LYP-D4 in C-PCM water, in PySCF, 9 runs (20 atoms): 211 to 1,032 s each on 8 vCPUs (AMD EPYC, Intel Xeon).", "relaxation of the lowest candidates by B3LYP-D4 in C-PCM water, in PySCF, 3 runs (20 atoms): 221 to 265 s each on 8 vCPUs (AMD EPYC).", "vibrations by B3LYP-D4 in C-PCM water, in PySCF, 6 runs (20 atoms): 277 to 370 s each on 16 vCPUs (AMD EPYC).", "search by a learned potential (OrbMol-v2) plus a model of solvation, 4 runs (2 to 9 atoms): 11 to 30 s each on 4 vCPUs (AMD EPYC).", "relaxation of the lowest candidates by B3LYP-D4 in C-PCM water, in PySCF, 5 runs (2 to 11 atoms): 12 to 117 s each on 4 vCPUs (AMD EPYC).", "vibrations by B3LYP-D4 in C-PCM water, in PySCF, 5 runs (2 to 11 atoms): 7 to 113 s each on 4 vCPUs (AMD EPYC).", "def2-TZVPD single points in PySCF, in four functionals in SMD water, and in ωB97M-V also in C-PCM and a vacuum, 11 runs (2 to 20 atoms): 11 to 325 s each on 4 vCPUs (AMD EPYC, Intel Xeon)."]}